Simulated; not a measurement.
{"formula": "Sr8Pd3Ag2", "space_group": "Cmmm", "property": "plasma frequency and Fermi velocity", "method": {"name": "r²SCAN", "program": "The DFT code and BoltzTraP2 26.3.1", "known_error": "In our tests on 28 metals, its plasma frequencies missed the measured ones by 13% in the median and were mostly too high, most of all in the magnets Fe and FeSn, at 1.7 and 2.6 times the measured."}, "notes": ["BoltzTraP2 interpolated the bands from 230 irreducible k-points. The sums over the Fermi surface are at 300 K, without spin–orbit coupling. The plasma frequency is Drude's, unscreened. All electrons are taken to have one mean free path λ, which isn't calculated. Correlations that make electrons heavier are left out."], "structure": {"cell": {"a": 10.768, "b": 15.324, "c": 5.351}, "sites": [["Sr", "4i", 0, 0.1201, 0], ["Sr", "4i", 0, 0.3829, 0], ["Sr", "8q", 0.2453, 0.3812, 0.5], ["Pd", "2c", 0.5, 0, 0.5], ["Pd", "4g", 0.248, 0, 0], ["Ag", "4j", 0, 0.2493, 0.5]], "relaxed_in": "r²SCAN", "starting_structure": "a calculated one from the Alexandria database"}, "values": {"plasma_frequency_eV": 2.6, "rms_fermi_velocity_1e5_m_per_s": 4.25, "resistivity_times_mean_free_path_1e-16_ohm_m2": 34.2, "lowest_plasma_frequency_eV": 2.43, "highest_plasma_frequency_eV": 2.86, "resistivity_times_mean_free_path_along_best_axis_1e-16_ohm_m2": 29.1, "resistivity_times_mean_free_path_along_worst_axis_1e-16_ohm_m2": 37.9}, "ground_state": {"method": "r²SCAN", "program": "dft", "energy_above_hull_meV_per_atom": 77, "magnetic_order": "none"}, "notes_on_the_results": {"notes": ["The plasma frequency is 2.86 eV along b, 2.50 along a and 2.43 along c, with a root mean square of 2.60. On their own k-mesh, these sums have 0.49 states per eV and atom at the Fermi level.", "The resistivity times λ is 29.1 × 10⁻¹⁶ Ω m² along b, 36.9 along a and 37.9 along c, with a harmonic mean of 34.2."]}, "run_times": {"this_property": ["r²SCAN single point with band energies, 5 runs (13 atoms, 120 k-points): from 11 s (bands at 42 k-points) to 38 s (bands at 230 k-points) on 16 vCPUs, summing to 1.8 min.", "BoltzTraP2, band interpolation and Boltzmann transport, 3 runs (13 atoms, 7 bands): from 2 s (42 irreducible k-points) to 3 s (230 irreducible k-points) on 4 vCPUs (AMD EPYC), summing to 7 s.", "Together these used 29 vCPU-minutes."]}}